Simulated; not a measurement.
{"property": "capture of carriers at a defect's level", "host": "monoclinic HfO₂", "formula": "HfO2", "space_group": "P2_1/c", "defect": "Sc on a site of Hf next to an interstitial Li", "symbol": "Sc_Hf–Li_i", "level": "(+1/0)", "series": ["Capture at the levels of Sc_Hf–Li_i in monoclinic HfO₂", "Capture at the (+1/0) level of Sc_Hf in monoclinic HfO₂, alone and with a neighbouring defect", "Capture at the (+1/0) level of Li_i in monoclinic HfO₂, alone and with a neighbouring defect"], "method": "Every value is calculated by DFT, and not measured, in our plane-wave PAW DFT code. Each is under its method's name: the screened hybrid HSE06; DD-r²SCAN, which is r²SCAN with a share of 1/ε∞ = 0.22 of unscreened exact exchange; the middle-range hybrid HISS; or plain r²SCAN, whose gap is too narrow. The cell has 144 sites, on r²SCAN's lattice, with one mean-value k-point and smooth cutoffs centred on 510 eV (HSE06 and HISS) and 540 eV (DD-r²SCAN and r²SCAN). Each charge's start came from a search of many sites, shapes and spins in r²SCAN and HSE06, on an earlier build. HSE06 relaxed those starts. To find two states that a downhill path joins, one charge's structure is then given the other charge and relaxed. Each method relaxed both states at those spins, and followed each along the line through the minima, with closed shells kept unpolarised. Lower electronic states were searched for at both minima's structures, and not at the other points. The points take a looser SCF tolerance than the default, which moved a test's energy by under 0.2 meV. Where the carrier leaves its orbital on the defect, the difference of the two curves is extended as a straight line. Levels have Kumagai and Oba's correction (Phys. Rev. B 89, 195205), and count from that method's own band edges. The ions beyond the cell are added, as a second vibration that a point charge displaces, to the relaxation energies, Huang–Rhys factors, light, barriers and cross-sections. Cross-sections follow Alkauskas, Yan and Van de Walle (Phys. Rev. B 90, 075202), on each method's anharmonic curves. All take HSE06's electron–phonon coupling with the bands within 26 meV of the edge, uncorrected for the cell's charge, and a point charge's Sommerfeld factor at HSE06's harmonic mean mass. That analysis is by our own code. There is no spin–orbit coupling, dispersion term, vibrational entropy or narrowing of the gap by vibrations.", "lab_check": {"result": "This kind missed most of the marks that were set before it was compared with measurements. Only its levels passed. The figures are HSE06's, mostly for Si, Ge and GaN, and no gate oxide or silicon nitride was checked.", "levels": "Passed in HSE06 and DD-r²SCAN, and missed in the other two. 55 of 57 were found, and missed by 0.13 eV on average (10% of the gap), and by up to 0.67. DD-r²SCAN's missed by 0.13, HISS's by 0.18 and r²SCAN's by 0.28. Differences within a host missed by 0.14 eV, which is 90% of their mean size, though those over 0.2 eV had the right sign in 93% of pairs. The only three in oxides (Ga₂O₃ and ZnO) were all about 0.4 eV too shallow (34 to 71% of their depth). HSE06's gaps of GaN and AlN are 8% too narrow, and the other hybrids' 5 to 16% too wide. Oxides' gaps may be further off.", "relaxation_energies": "Missed. 20 were too large by 0.17 eV on average (53% of the measured mean), as an offset and not a factor, and the other hybrids' were larger still. In GaN about 0.07 eV of that comes from how the measured ones are defined. Changes within a host were good to 28%, and those over 0.1 eV had the right sign in 96% of pairs. Ten phonon energies were 37% too low, largely as they leave out the ions beyond the cell.", "light": "Missed. All 16 energies were too low, by 0.45 eV on average (17%; DD-r²SCAN's missed by 12% and HISS's by 11%) and by up to 1.3 in ZnO, though changes over 0.2 eV within a host all had the right sign. Ten widths in GaN were within 11% on average, but their order was unreliable.", "cross_sections": "Missed badly. 30 of 44 got a value. The 16 that release under three times their relaxation energy were off by a median factor of 10, and by up to 10⁵. The other 14 were off by a median factor of about 6,000, and by up to 10¹⁰ or more, nearly all too low, as were all 7 at attractive centres.", "barriers": "Missed. The cross-sections' own had a value for only 11, which missed by 0.02 eV on average, or as much as their size. Of the 16 classical barriers on the curves, 8 were under 0.1 eV, and the rest were 0.12 to 2.3 eV. So a high barrier or a small cross-section here doesn't show that the real capture is slow."}, "known_error": "A random sample, of 69 levels of 25 defects, was repeated in HSE06 in a cell about twice as large, at one k-point. In gaps over 2 eV the levels moved by 0.3% of the gap on average, the relaxation energies by 1.5% of their mean and the barriers by 5% of theirs. In narrower gaps those were 1.3%, 7% and 27%, the last mostly in a few cases. Cross-sections typically moved under twofold, but at worst by over 10⁵ (in Ge). By the later, fuller set of those repeats, about one in nine distances between the minima, and one in seven Huang–Rhys factors, moved by 10% or more. Searching 26 crossings in all coordinates changed their barriers by about 20% of their mean, and lowered 5 by over 0.1 eV. In a small cell, VASP's HSE06 repeated 172 sums of the two relaxation energies to 0.3% of their mean in the wider gaps, and to 0.5% in the narrower. In one more it ended in another electronic state, and was 55% higher. A barrier that rests on an extended curve is rough. Searching 61 defects again, with three times the random moves, found a lower state at 7 of their 183 stable charges (4%).", "definitions": "Q is the mass-weighted distance along the straight line from the higher charge's minimum (x = 0) to the lower's (x = 1). A charge's relaxation energy is its energy at the other's structure above its own minimum. Its phonon energy is from the cell's curvature along Q about that minimum, and its Huang–Rhys factor counts the phonons in its relaxation. A barrier on the curves is the least classical energy at which the two states meet, with the carrier at its band's edge. Tunnelling or a crossing off the line can make a real activation energy far lower, and a repulsive centre's field adds to it. Marcus's is (released − λ)²/4λ, for the mean relaxation energy λ, where the two are within twofold. A capture is inverted if it releases more than the final charge's relaxation energy. Light's energies are vertical ones, between the level and that band's edge. They're given where they lie in the gap and both charges keep the carrier on the defect, and don't show that it glows. A width is at half height, for a Gaussian. It takes one vibration along the line for all those in the cell, and so is narrower than they would give wherever soft and stiff ones both take part. A cross-section is for direct capture by many phonons alone, into one final structure, and is the coefficient over √(3kT/m), with the density-of-states mass. It leaves out capture through excited or hydrogen-like states, other vibrations, Auger capture and light, so a real one can be far larger. The carrier is taken to be in its band, though many oxides trap holes by themselves. A host's atom between the sites, with an empty site beside it, has sometimes just swung aside by about 1 Å, with its bonds whole. A small v is a vacancy.", "notes_with_values_in_HSE06_unless_they_name_another_method": ["In this host HSE06 traps a hole with no defect, about 0.11 eV from its band's edge. So a defect binds one only by as much as its level is deeper than that.", "Some of these results are doubtful; see the notes after them."], "band_gap_eV": {"HSE06": 5.72, "DD-r²SCAN": 6.58, "HISS": 6.58, "r²SCAN": 4.59}, "level_above_valence_band_eV": {"HSE06": 0.34, "DD-r²SCAN": 0.81, "HISS": 0.84}, "distance_between_the_minima_u½Å": {"HSE06": 2.68, "DD-r²SCAN": 2.85, "HISS": 2.97}, "longest_move_of_an_atom_Å": {"HSE06": 0.17, "DD-r²SCAN": 0.18, "HISS": 0.2}, "part_of_each_relaxation_energy_from_ions_beyond_the_cell_eV": 0.28, "states": [{"charge": 1, "net_spin_μB": 1, "structure_in_HSE06": "One Li lies between the sites, with 5 O at 1.83 to 2.13 Å, 1 Sc at 2.43 Å and 2 Hf at 2.66 to 2.80 Å. One Sc lies on a 7-fold site of Hf, with 7 O at 2.03 to 2.27 Å and 1 Li at 2.43 Å. Those two atoms are 2.43 Å apart.", "relaxation_is_a_rough_one_from_an_extended_curve_in": "HSE06, DD-r²SCAN and HISS", "relaxation_energy_eV": {"HSE06": 1.01, "DD-r²SCAN": 1.07, "HISS": 1.33}, "phonon_energy_meV": {"HSE06": 30, "DD-r²SCAN": 31, "HISS": 32}, "Huang_Rhys_factor": {"HSE06": 28.0, "DD-r²SCAN": 29.0, "HISS": 36.0}}, {"charge": 0, "net_spin_μB": 0, "structure_in_HSE06": "One Li lies between the sites, with 5 O at 1.83 to 2.09 Å, 1 Sc at 2.36 Å and 1 Hf at 2.63 Å. One Sc lies on a 7-fold site of Hf, with 7 O at 2.06 to 2.37 Å and 1 Li at 2.36 Å. Those two atoms are 2.36 Å apart.", "relaxation_energy_eV": {"HSE06": 1.25, "DD-r²SCAN": 1.36, "HISS": 1.45}, "phonon_energy_meV": {"HSE06": 35, "DD-r²SCAN": 35, "HISS": 35}, "Huang_Rhys_factor": {"HSE06": 31.0, "DD-r²SCAN": 34.0, "HISS": 37.0}}], "electron_capture": {"reaction": "Sc_Hf–Li_i(+1) + e⁻ → Sc_Hf–Li_i(0)", "centre": "attractive", "energy_released_eV": {"HSE06": 5.38, "DD-r²SCAN": 5.77, "HISS": 5.74}, "barrier_on_the_curves_eV": {"HSE06": "over 2.5", "DD-r²SCAN": "over 2.5", "HISS": "over 2.5"}, "Marcus's_barrier_eV": {"HSE06": "over 2.5", "DD-r²SCAN": "over 2.5", "HISS": "over 2.5"}, "emitted_light_eV": {"HSE06": 4.13, "DD-r²SCAN": 4.41, "HISS": 4.28}, "its_width_at_0_K_eV": {"HSE06": 0.57, "DD-r²SCAN": 0.57, "HISS": 0.58}, "doubts_on_the_cross_section": "In HSE06 the capture releases over three times its relaxation energy, where one vibration gives far too little, and other routes usually take over. An attractive centre often captures much faster through its hydrogen-like states.", "direct_multiphonon_cross_section_at_300_K_cm²": {"HSE06": "under 1e-24", "DD-r²SCAN": "under 1e-24", "HISS": "under 1e-24"}, "in_HSE06": {"coupling_eV_per_u½Å": 0.012, "coupling_taken_at": "Sc_Hf–Li_i(+1)", "Sommerfeld_factor_at_300_K": 10.0}}, "hole_capture": {"reaction": "Sc_Hf–Li_i(0) + h⁺ → Sc_Hf–Li_i(+1)", "centre": "neutral", "energy_released_eV": {"HSE06": 0.34, "DD-r²SCAN": 0.81, "HISS": 0.84}, "barrier_rests_on_an_extended_curve_in": "HSE06, DD-r²SCAN and HISS", "barrier_on_the_curves_eV": {"DD-r²SCAN": 0.02, "HISS": 0.05}, "Marcus's_barrier_eV": {"HSE06": 0.14, "DD-r²SCAN": 0.03, "HISS": 0.05}, "absorbed_light_that_frees_the_carrier_eV": {"HSE06": 1.59, "DD-r²SCAN": 2.17, "HISS": 2.29}, "doubts_on_the_cross_section": "A value over 1.4e-14 cm² passes what s-wave scattering allows at 300 K, so it only shows that the capture is very fast.", "direct_multiphonon_cross_section_at_300_K_cm²": {"HSE06": 1.2e-15, "DD-r²SCAN": 6.8e-14, "HISS": 2e-14}, "its_range_among_the_hybrids_in_decades": 1.8, "in_HSE06": {"coupling_eV_per_u½Å": 0.066, "coupling_taken_at": "Sc_Hf–Li_i(+1)", "Sommerfeld_factor_at_300_K": 1.0, "coefficient_at_300_K_cm³_per_s": 7.8e-09, "cross_section_cm²": {"150 K": 2.9e-16, "450 K": 2.5e-15}, "its_activation_energy_near_300_K_eV": 0.05}}, "agreement_between_methods": {"the_level_lies": {"in the gap's lower half": "HSE06, DD-r²SCAN and HISS"}, "the_lower_barrier_on_the_curves_is": {"the hole's": "HSE06, DD-r²SCAN and HISS"}, "the_electron's_capture_is": {"inverted": "HSE06, DD-r²SCAN and HISS"}, "the_hole's_capture_is": {"not inverted": "HSE06, DD-r²SCAN and HISS"}, "range_of_λ_among_the_hybrids_as_percent_of_its_mean": 21}, "atoms_in_HSE06": {"orbital_that_takes_the_carrier": "By Löwdin's projections at x = 0.5 and one k-point, which can make like atoms differ, it has 55% on O7 (mostly p), 10% on O5 (mostly p), 8% on O10 (mostly p) and 5% on O11 (mostly p), and 5% on the half of the atoms that is furthest from the defect.", "bonds_and_near_distances_that_change_most_Å_from_+1_to_0": ["Hf3–O7 2.210 → 2.042", "O7–Hf4 2.274 → 2.134", "O12–Hf3 2.116 → 2.247", "O9–Sc1 2.267 → 2.370", "O3–Li1 2.003 → 2.091", "Hf2–Li1 2.803 → 2.889"], "columns": "atom | place at x = 0, in Å from the defect's middle | move to x = 1, in Å | moments at x = 0 and 1, in μB | Bader charges likewise", "nearest_atoms": ["Li1 | -0.67 -0.28 0.97 | -0.12 0.02 -0.12 | 0.00 0.00 | 0.87 0.87", "Sc1 | 0.67 0.28 -0.97 | -0.10 -0.06 -0.03 | 0.00 0.00 | 2.14 2.14", "O1 | -1.69 -1.71 1.51 | 0.00 -0.01 0.01 | 0.01 0.00 | -1.41 -1.41", "O2 | -1.14 0.77 2.47 | 0.00 -0.01 -0.02 | 0.00 0.00 | -1.41 -1.41", "O3 | 1.06 -1.23 0.62 | -0.01 -0.01 -0.01 | 0.00 0.00 | -1.44 -1.44", "O4 | 2.13 1.38 -1.87 | -0.03 -0.03 0.01 | 0.00 0.00 | -1.40 -1.41", "O5 | -0.75 1.52 -0.05 | 0.04 0.10 0.00 | 0.09 0.00 | -1.36 -1.40", "O6 | -0.27 0.87 -2.75 | -0.01 0.00 -0.02 | 0.01 0.00 | -1.35 -1.35", "O7 | -1.18 -0.86 -1.01 | -0.08 -0.01 -0.04 | 0.74 0.00 | -0.89 -1.40", "O8 | 1.57 -1.35 -2.04 | 0.01 -0.02 -0.01 | 0.01 0.00 | -1.40 -1.40", "O9 | 1.65 1.28 0.81 | 0.01 -0.01 0.01 | 0.00 0.00 | -1.41 -1.41", "Hf1 | -2.98 -0.25 2.30 | -0.01 -0.01 0.00 | 0.00 0.00 | 2.76 2.75", "Hf2 | 0.05 -2.86 1.81 | -0.01 0.00 0.00 | 0.00 0.00 | 2.76 2.76", "Hf3 | -2.52 -2.48 -0.34 | 0.08 0.08 -0.05 | 0.01 0.00 | 2.77 2.76", "O10 | -0.72 -3.41 -0.14 | -0.01 -0.08 0.06 | 0.06 0.00 | -1.34 -1.36", "Hf4 | -1.99 -0.19 -3.03 | 0.01 -0.04 0.07 | 0.00 0.00 | 2.77 2.77", "O11 | -0.83 -1.75 -3.64 | 0.01 0.00 -0.06 | 0.03 0.00 | -1.35 -1.36", "O12 | -3.51 -3.95 0.82 | -0.01 -0.01 0.00 | 0.00 0.00 | -1.40 -1.41"]}, "curves_in_HSE06": {"columns": "x | Q in u½Å | the cell's energy in eV above its own minimum, of Sc_Hf–Li_i(+1) | of Sc_Hf–Li_i(0). Brackets mark a point that the curve leaves out, as one charge's electrons are changing their state there or before it, and a dash one that wasn't obtained.", "points": ["-1.75 | -4.70 | 2.606 | 6.755", "-1.30 | -3.48 | 1.404 | 4.776", "-0.86 | -2.30 | 0.606 | 3.188", "-0.44 | -1.18 | 0.155 | 1.952", "0.00 | 0.00 | 0.000 | 0.969", "0.25 | 0.67 | 0.047 | 0.554", "0.50 | 1.34 | 0.173 | 0.251", "0.75 | 2.01 | (0.322) | 0.064", "1.00 | 2.68 | (0.372) | 0.000", "1.37 | 3.68 | (0.517) | 0.149", "1.74 | 4.67 | (0.956) | 0.614", "2.11 | 5.65 | (1.729) | 1.416", "2.47 | 6.64 | (2.900) | 2.619"]}, "host_crystal": {"primitive_cell_Å": ["5.1136 0.0000 -0.0068", "0.0000 5.1816 0.0000", "-0.8647 0.0000 5.2237"], "supercell_matrix": [[-1, 2, -1], [1, 2, 1], [2, -1, -1]], "nearest_image_Å": 12.4, "means_over_directions_in_r²SCAN": {"optical_permittivity": 4.55, "static_permittivity": 17.6, "mean_longitudinal_optical_phonon_meV": 83}, "masses_of_one_band_and_valley_in_HSE06": {"electron": {"density_of_states": 1.6, "harmonic_mean": 1.3}, "hole": {"density_of_states": 3.1, "harmonic_mean": 2.7}}}, "notes_on_the_results": {"notes_with_values_in_HSE06_unless_they_name_another_method": ["In r²SCAN a carrier spread over the cell on relaxing, so there are no values.", "With no defect, this host traps two holes in HSE06 as an O–O bond, and this level is little deeper than that, if at all. "]}, "run_times": ["HSE06 relaxation and search for lower electronic states in our DFT code, 3 runs (145 atoms): 31 to 45 s each on one H100.", "HSE06 in our DFT code: both charges' relaxations, the points of both curves, and the searches for lower electronic states (145 atoms): 266 s on one H100.", "HSE06 relaxation of the perfect supercell, and band edges in the primitive cell, in our DFT code (144 atoms): 19 s on one H200.", "HSE06 electron–phonon couplings with the band edges in our DFT code (145 atoms): 125 s on one H100.", "DD-r²SCAN in our DFT code: both charges' relaxations, the points of both curves, and the searches for lower electronic states (145 atoms): 337 s on one H100.", "DD-r²SCAN relaxation of the perfect supercell, and band edges in the primitive cell, in our DFT code (144 atoms): 17 s on one H200.", "HISS in our DFT code: both charges' relaxations, the points of both curves, and the searches for lower electronic states (145 atoms): 347 s on one H100.", "HISS relaxation of the perfect supercell, and band edges in the primitive cell, in our DFT code (144 atoms): 49 s on one H200.", "r²SCAN in our DFT code: both charges' relaxations, the points of both curves, and the searches for lower electronic states (145 atoms): 1,199 s on 32 vCPUs (Intel Xeon 6975P-C).", "r²SCAN relaxation of the perfect supercell, and band edges in the primitive cell, in our DFT code (144 atoms): 20 s on 32 vCPUs (AMD EPYC)."]}